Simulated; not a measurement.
{"formula": "BiHg4Se2Cl5", "space_group": "P2_1/c", "property": "band gap", "method": {"name": "HSE06, without phonons or spin–orbit coupling, but for the values that name the coupling", "program": "dft", "known_error": "In our tests on 56 compounds of Tl, Pb or Bi, HSE06 without spin–orbit coupling missed the measured gap by 0.5 eV on average, and was usually too wide."}, "notes": ["The change that spin–orbit coupling makes to the gap is from HSE06 made self-consistent with it.", "HSE06's band edges weren't searched for again with the coupling, so its gap with that may really be narrower.", "In our tests on 16 gaps under 4 eV, HSE06 with the coupling was 0.2 eV narrower than measured on average, and it can be 1 eV narrower in an ionic crystal.", "Coordinates of k are in the reciprocal axes of the conventional cell."], "caution": "The crystal's structure or ground state is in some doubt; see the notes after the results.", "values": {"band_gap_eV": 3.06, "gap_type": "indirect", "valence_top_at": "Γ", "conduction_bottom_at": "zone-boundary point k = (0.5, 0, 0)", "least_direct_gap_eV": 3.14, "least_direct_gap_at": "Γ", "band_gap_with_spin_orbit_eV": 2.52, "least_direct_gap_with_spin_orbit_eV": 2.58}, "measured": ["Measured: band gap 2.53 eV (powder, diffuse reflectance)."], "structure": {"cell": {"a": 9.501, "b": 10.286, "c": 16.526, "beta": 121.13}, "sites": [["Bi", "4e", 0.0163, -0.0001, 0.2621], ["Hg", "4e", 0.1414, 0.2493, 0.5471], ["Hg", "4e", 0.1753, 0.7508, 0.0517], ["Hg", "4e", 0.4742, 0.2378, 0.4866], ["Hg", "4e", 0.4908, 0.0083, 0.1475], ["Se", "4e", 0.458, 0.2514, 0.132], ["Se", "4e", 0.4924, 0.7364, 0.6525], ["Cl", "4e", 0.073, 0.2495, 0.3075], ["Cl", "4e", 0.1933, 0.5021, 0.1689], ["Cl", "4e", 0.2088, 0.006, 0.1893], ["Cl", "4e", 0.2431, 0.5485, 0.4133], ["Cl", "4e", 0.2678, 0.529, 0.9435]], "relaxed_in": "r²SCAN+rVV10", "starting_structure": "a calculated one from the Materials Project"}, "ground_state": {"method": "r²SCAN+rVV10", "program": "dft", "energy_above_hull_meV_per_atom": 0, "band_gap_eV": 2.56, "band_gap_with_spin_orbit_eV": 2.16, "magnetic_order": "none"}, "notes_on_the_results": {"notes": ["The remaining notes are on the crystal's structure and ground state.", "The ground state's band edges weren't searched for again with spin–orbit coupling, so its gap with that may be too wide."]}, "run_times": {"this_property": ["HSE06 single point with band energies (48 atoms, 4 k-points, bands at 6 k-points): 2.0 min on 32 vCPUs (Intel Xeon).", "HSE06 single point (48 atoms, 4 k-points): 51 s on 32 vCPUs (Intel Xeon).", "HSE06+SOC single point (48 atoms, 4 k-points): 6.6 min on 32 vCPUs (Intel Xeon).", "Together these used 5.0 vCPU-hours."]}}